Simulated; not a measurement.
{"formula": "Nb6C3N", "space_group": "R3", "property": "orbital make-up of the electronic states", "method": {"name": "r²SCAN, with Löwdin's projections of the states", "program": "our DFT code", "known_error": "In our tests on 61 crystals, our DFT code and VASP agreed within 0.05 eV on a centre and 1 point on a share nine times in ten, but another choice of orbitals often changes a share by 10 to 60% of itself, and typically moves a centre by 0.1 eV, or by 0.3 for an early metal's d and 0.7 for a metal's p."}, "notes": ["Our DFT code projects the states on free atoms' orbitals, made orthogonal by Löwdin's method, and our own script averages over energy, so counts and shares are approximate.", "A shell's centre is the mean energy of the middle 80% of its filled states, over all its element's atoms, and its marks are the means around their 10% and 90% points. Its count includes its share of the bonds, so a formally empty shell has one too.", "What a shell has below the lowest energy that is counted, as in the 2s bands of N, O and F, is left out, so its count can be short.", "Energies are from the Fermi level, and states are counted down to −12 eV. A shell may have gaps between its marks, so its centre is a mean and needn't be a level. Weight in a distant band can pull a mark far out, and the centre too.", "Densities of states are of both spins, and are converged to about 5%, except beside narrow peaks and in dips. Those at the Fermi level are averaged over about 0.1 eV, so beside a steep edge they take in its tail.", "The rest of the states lies in shells that aren't named, such as most elements' outer s, or in no orbital, as between the atoms. Most metals' empty p shells aren't projected on, so their neighbours' counts and shares take in part of that weight."], "values": {"filled_shells": {"Nb 4d": {"electrons_per_atom": 3.9, "centre_eV": -3.1, "lower_mark_eV": -7.2, "upper_mark_eV": -0.7}, "C 2p": {"electrons_per_atom": 3.2, "centre_eV": -4.27, "lower_mark_eV": -5.9, "upper_mark_eV": -2.2}, "N 2p": {"electrons_per_atom": 4.0, "centre_eV": -5.8, "lower_mark_eV": -6.7, "upper_mark_eV": -3.3}}, "states_at_the_fermi_level_per_eV_per_atom": 0.56, "mean_states_per_eV_per_atom_in_ranges_from_the_fermi_level": {"−1.5 to 0 eV": 0.48, "−0.3 to 0 eV": 0.56, "0 to 0.3 eV": 0.37, "0 to 1.5 eV": 0.47}, "shares_at_the_fermi_level_percent": {"Nb 4d": 83, "C 2p": 10, "N 2p": 3, "the rest": 5}, "states_at_the_fermi_level_per_eV_per_atom_of_its_element": {"Nb 4d": 0.77, "C 2p": 0.18, "N 2p": 0.16}}, "structure": {"cell": {"a": 5.427, "c": 15.123}, "sites": [["Nb", "9b", 0.0016, 0.3262, 0], ["Nb", "9b", 0.002, 0.6771, 0.4999], ["C", "3a", 0, 0, 0.091], ["C", "3a", 0, 0, 0.5909], ["C", "3a", 0, 0, 0.9093], ["N", "3a", 0, 0, 0.4084]], "relaxed_in": "r²SCAN", "starting_structure": "a calculated one from the Alexandria database"}, "ground_state": {"method": "r²SCAN", "program": "our DFT code", "energy_above_hull_meV_per_atom": 42, "magnetic_order": "none"}, "notes_on_the_results": {"notes": ["Within 1.5 eV of the Fermi level the density of states, per eV and atom and averaged over about 0.1 eV, is highest (0.79) at −1.25 eV. It stays above half of that from −2.43 to −0.93 eV, which reaches beyond those 1.5 eV. Within 1.5 eV of the Fermi level it is lowest (0.20) at +0.40 eV."]}, "run_times": {"this_property": ["Our DFT code, r²SCAN single point with density of states (10 atoms, 8×8×8 k-mesh, 15×15×15 k-mesh for the density of states): 76 s on 16 vCPUs (Intel Xeon)."]}}